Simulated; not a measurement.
{"formula": "CoSb2", "space_group": "Pnnm", "property": "phonon spectrum", "method": {"name": "harmonic phonons by finite displacements in r²SCAN", "program": "Our DFT code for the forces and phonopy 4.13 for the interpolation, with our own scripts for the force constants and sums", "known_error": "In our tests of r²SCAN, 11 of 136 crystals with a measured structure had an imaginary mode, and in 7 crystals whose lowest mode was at 20i to 73i cm⁻¹, VASP's lay within 9 cm⁻¹ of it."}, "notes": ["The force constants are from frozen waves at 9 distinct wavevectors, on a superlattice that is at least 13 Å across.", "The electrons are smeared by 0.15 eV, which weakens any anomaly that comes from the Fermi surface.", "The zone's boundary is listed only where a wave doubles the cell.", "In a metal an imaginary mode can depend on the functional: in our test on a compound without moments, one of about 70i cm⁻¹ in r²SCAN was a real 75 in PBEsol.", "The k-points can move a metal's low modes far: in our tests a denser mesh raised one by half in one metal, and made a large imaginary one real in another.", "The dispersion's lines are in the reciprocal axes of the conventional cell, and run from Γ up to the wave that doubles the primitive cell. A point with * is interpolated, which is least sure for the lowest branches, and can make a real mode imaginary.", "A negative frequency is an imaginary one.", "Wavevectors q are in the reciprocal axes of the conventional cell.", "The values leave out spin–orbit coupling.", "The remaining notes are on the crystal's structure and ground state.", "A real form can lie above another if it is made at high pressure or temperature. DFT can also misrank two forms, as r²SCAN puts rutile above anatase, and hcp Co above bcc.", "r²SCAN puts the magnetic metals Cr, Fe and Co too low in energy beside many of their compounds, so one that has been made can seem unstable, most of all where that element is among its competing phases."], "caution": "Some of these results are doubtful; see the notes after them.", "structure": {"cell": {"a": 5.575, "b": 6.386, "c": 3.391}, "sites": [["Co", "2a", 0, 0, 0], ["Sb", "4g", 0.2006, 0.3581, 0]], "relaxed_in": "r²SCAN", "starting_structure": "a calculated one from the Materials Project"}, "values": {"has_imaginary_modes": true, "most_imaginary_frequency_cm-1": -91, "most_imaginary_at": "q = (1/2, 0, 1/2)", "highest_frequency_cm-1": 254, "optical_frequencies_at_gamma_cm-1": [103, 104, 110, 111, 134, 156, 166, 181, 191, 209, 216, 222, 227, 242, 251], "frequencies_at_zone_boundary_cm-1": {"q = (1/2, 0, 1/2)": [-91, -91, 82, 82, 130, 130, 148, 148, 168, 168, 175, 175, 185, 185, 227, 227, 245, 245], "q = (0, 0, 1/2)": [-73, -73, 86, 86, 132, 132, 136, 136, 150, 150, 170, 170, 209, 209, 227, 227, 243, 243], "q = (0, 1/2, 1/2)": [-72, -72, 94, 94, 136, 136, 144, 144, 161, 161, 163, 163, 199, 199, 233, 233, 242, 242], "q = (1/2, 1/2, 1/2)": [-68, -68, 101, 101, 112, 112, 138, 138, 162, 162, 177, 177, 203, 203, 228, 228, 239, 239], "q = (0, 1/2, 0)": [64, 64, 81, 81, 111, 111, 123, 123, 141, 141, 182, 182, 211, 211, 234, 234, 253, 253], "q = (1/2, 0, 0)": [81, 81, 90, 90, 108, 108, 122, 122, 133, 133, 185, 185, 210, 210, 243, 243, 247, 247], "q = (1/2, 1/2, 0)": [84, 84, 98, 98, 100, 100, 106, 106, 167, 167, 170, 170, 208, 208, 241, 241, 252, 252]}, "dispersion_cm-1": {"(ζ, 0, 0)": {"ζ = 0": [0, 0, 0, 103, 104, 110, 111, 134, 156, 166, 181, 191, 209, 216, 222, 227, 242, 251], "ζ = 1/8*": [23, 27, 36, 102, 105, 111, 111, 130, 153, 170, 179, 187, 209, 215, 226, 229, 243, 250], "ζ = 1/4*": [45, 52, 70, 100, 106, 109, 112, 121, 144, 170, 177, 185, 208, 214, 233, 235, 245, 249], "ζ = 3/8*": [65, 74, 93, 94, 107, 109, 115, 116, 133, 154, 182, 186, 209, 212, 239, 242, 247, 247], "ζ = 1/2": [81, 81, 90, 90, 108, 108, 122, 122, 133, 133, 185, 185, 210, 210, 243, 243, 247, 247]}, "(0, ζ, 0)": {"ζ = 0": [0, 0, 0, 103, 104, 110, 111, 134, 156, 166, 181, 191, 209, 216, 222, 227, 242, 251], "ζ = 1/8*": [16, 24, 34, 98, 107, 109, 111, 134, 154, 167, 176, 190, 209, 215, 223, 230, 242, 251], "ζ = 1/4*": [33, 46, 65, 89, 106, 109, 111, 134, 150, 165, 171, 188, 209, 214, 227, 234, 245, 253], "ζ = 3/8*": [49, 66, 78, 86, 106, 110, 111, 133, 144, 149, 177, 186, 210, 212, 231, 235, 250, 254], "ζ = 1/2": [64, 64, 81, 81, 111, 111, 123, 123, 141, 141, 182, 182, 211, 211, 234, 234, 253, 253]}, "(0, 0, ζ)": {"ζ = 0": [0, 0, 0, 103, 104, 110, 111, 134, 156, 166, 181, 191, 209, 216, 222, 227, 242, 251], "ζ = 1/8*": [29, 37, 48, 109, 110, 113, 118, 133, 155, 165, 172, 187, 218, 219, 224, 226, 242, 251], "ζ = 1/4*": [53, 70, 73, 109, 120, 120, 129, 131, 150, 155, 165, 180, 215, 223, 226, 229, 242, 250], "ζ = 3/8*": [-7, 51, 73, 90, 124, 130, 135, 136, 148, 150, 167, 174, 207, 218, 223, 231, 242, 246], "ζ = 1/2": [-73, -73, 86, 86, 132, 132, 136, 136, 150, 150, 170, 170, 209, 209, 227, 227, 243, 243]}}, "density_of_states": {"bin_width_cm-1": 20, "percent_of_modes": [0, 1, 2, 4, 9, 10, 13, 9, 14, 3, 10, 11, 12], "percent_imaginary": 3.0}, "mean_frequency_cm-1": null, "zero_point_energy_meV_per_atom": null, "vibrational_entropy_J_per_K_mol_atoms": null, "isochoric_heat_capacity_J_per_K_mol_atoms": null}, "ground_state": {"method": "r²SCAN", "program": "our DFT code", "energy_above_hull_meV_per_atom": 46, "magnetic_order": "none"}, "notes_on_the_results": {"notes": ["The imaginary modes weren't calculated again with more k-points, although too few can make one where the bands are steep.", "There are imaginary modes at 4 of the 9 wavevectors that were calculated. The lowest calculated mode is 91i cm⁻¹ at q = (1/2, 0, 1/2). It has 56% of its kinetic energy on Co and 44% on Sb. Co moves furthest. So the crystal, as calculated, would distort at 0 K, unless zero-point motion prevents it. Heat can make such a structure stable, which harmonic phonons can't show.", "The sums over the modes don't count as values, since they need every mode to be real. With every imaginary mode, which is 3.0% of all, taken as a real one of the same size, the sums over the zone give a mean frequency of 158 cm⁻¹, a zero-point energy of 29.3 meV per atom, and at 298 K an entropy of 34.9 and a heat capacity of 23.6 J/(K·mol of atoms).", "The remaining notes are on the crystal's structure and ground state.", "Another structure of this formula, one from the Materials Project in space group P2_1/c, lies 10 meV per atom below the crystal."]}, "run_times": {"this_property": ["Our DFT code, r²SCAN single point (6 atoms, 768 k-points): 22 s on 4 vCPUs (AMD EPYC).", "Our DFT code, r²SCAN single point, 39 runs: from 14 s (6 atoms, 768 k-points) to 2.2 min (12 atoms, 384 k-points) on 16 vCPUs, summing to 33 min.", "phonopy, phonon spectrum and thermal properties from given force constants (6 atoms): 2 s on 4 vCPUs (Intel Xeon).", "phonopy, phonon density of states from given force constants (6 atoms): 2 s on 4 vCPUs (Intel Xeon).", "phonopy, phonon dispersion from given force constants (6 atoms): 2 s on 4 vCPUs (Intel Xeon).", "Together these used 8.7 vCPU-hours."]}}